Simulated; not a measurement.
{"formula": "MnTaWO6", "space_group": "P4_2nm", "property": "lattice thermal conductivity", "of": {"temperature_K": 300}, "method": {"name": "the phonons' Boltzmann equation with three-phonon, four-phonon and isotope scattering but none by spins, and wave-like tunnelling between branches, on forces from r²SCAN+U", "program": "The DFT code, phono3py 4.13 and FourPhonon 1.3, with our own scripts for the force constants", "known_error": "In our test of r²SCAN near 300 K on 44 crystals that are bonded in three dimensions, it lay typically 13% above single crystals' measured values and 50% above polycrystals', and one in ten was off by a factor of 2. None of those was a metal or a magnet, or held hydrogen."}, "notes": ["The crystal is taken as perfectly ordered, and any mixing of its elements on one kind of site, as in a solid solution, would usually lower the conductivity, and greatly if their masses differ widely.", "The conductivity is a mean over directions, for the perfect lattice as it is at 0 K, whether or not that survives to this temperature.", "The force constants were fitted to the forces in 40 randomly displaced supercells, with Born charges found by perturbation theory with PBEsol+U, on the crystal as relaxed in that, with a U of 3.9 eV on Mn and 6.2 eV on W.", "The forces are those of the antiferromagnetic state that was calculated, at 0 K. Heat that the spins carry is left out, and so is their scattering of phonons. That scattering would lower the lattice's part, above all where the spins are disordered. In our test at 300 K, MnF₂, MnO and MnTe, and NiO and Fe₂O₃ with a U, came out at 0.7 to 1.4 times their measured conductivities, but Cr₂O₃ at 3.4 times.", "The strongest bonds set the cubic forces' share, which says little of a loosely held atom.", "The carriers' medians are weighted by the heat that each mode carries, and that of the free path needn't be the product of the other two. These medians follow whichever modes still carry the heat, so more scattering can raise them.", "Branches are counted from the lowest at each wavevector.", "The phonons' mesh has 405 wavevectors, and a listed mode's share of the heat is that of all its equivalent wavevectors together. The modes nearest Γ also stand for the longer waves that the mesh misses, so their shares, and those of the lowest frequencies, depend on the mesh.", "Tunnelling between branches is in the conductivity, and is left out of the shares of the heat and of the medians.", "The heat capacity and the diffusivity too are the vibrations' alone.", "Wavevectors q are in the reciprocal axes of the conventional cell.", "The values leave out spin–orbit coupling.", "The remaining notes are on the crystal's structure and ground state.", "The gap in r²SCAN+U may be too narrow, but a U on Mo or W can also open a gap in a crystal that is really a metal.", "The magnetic orders were compared without spin–orbit coupling, which is strong on W, and can change which is lowest.", "r²SCAN+U can choose the wrong magnetic order, or give one to a crystal that really has none."], "caution": "The crystal's structure or ground state is in some doubt; see the notes after the results.", "structure": {"cell": {"a": 4.717, "c": 9.438}, "sites": [["Mn", "2a", 0, 0, 0], ["Ta", "2a", 0, 0, 0.3395], ["W", "2a", 0, 0, 0.6681], ["O", "4c", 0.1873, 0.1873, 0.5009], ["O", "4c", 0.2081, 0.2081, 0.8233], ["O", "4c", 0.2141, 0.2141, 0.1831]], "relaxed_in": "r²SCAN+U (U = 1.7 eV on Mn and 3 eV on W)", "starting_structure": "a calculated one from the Alexandria database"}, "values": {"conductivity_W_per_m_K": 6.4, "conductivity_by_axis_W_per_m_K": {"a": 6.8, "b": 6.8, "c": 5.7}, "isotopically_pure_conductivity_W_per_m_K": 6.5, "conductivity_in_100_nm_grains_W_per_m_K": 4.4, "conductivity_by_axis_within_one_100_nm_grain_W_per_m_K": {"a": 4.8, "b": 4.8, "c": 3.5}, "frequency_below_which_heat_is_carried_in_100_nm_grains_cm-1": {"50%": 86, "90%": 257}, "percent_of_heat_by_the_lowest_three_branches_in_100_nm_grains": 49, "lattice_thermal_diffusivity_mm2_per_s": 2.4, "isochoric_heat_capacity_MJ_per_m3_K": 2.72, "heat_carriers": {"median_free_path_nm": 35, "median_speed_km_per_s": 3.0, "median_lifetime_ps": 9.1, "percent_of_heat_capacity_that_carries_half_the_heat": 0.76}, "frequency_below_which_heat_is_carried_cm-1": {"50%": 62, "90%": 190}, "percent_of_heat_by_frequency_cm-1": {"0 to 50": 40, "50 to 100": 34, "100 to 150": 12, "150 to 200": 5, "200 to 250": 2, "250 to 300": 3, "over 300": 4}, "percent_of_heat_by_branch": {"1": 25, "2": 16, "3": 22, "4": 7, "5": 10, "6": 1, "7 to 54": 19}, "modes_that_carry_the_most_heat": [{"branch": 3, "at": "q = (1/9, 0, 0)", "equivalent_wavevectors": 4, "frequency_cm-1": 44, "speed_km_per_s": 5.4, "lifetime_ps": 32, "percent_of_heat": 5.8}, {"branch": 1, "at": "q = (1/9, 0, 1/5)", "equivalent_wavevectors": 8, "frequency_cm-1": 31, "speed_km_per_s": 2.8, "lifetime_ps": 65, "percent_of_heat": 5.3}, {"branch": 1, "at": "q = (1/9, 0, 0)", "equivalent_wavevectors": 4, "frequency_cm-1": 25, "speed_km_per_s": 3.0, "lifetime_ps": 89, "percent_of_heat": 5.1}, {"branch": 3, "at": "q = (1/9, 0, 1/5)", "equivalent_wavevectors": 8, "frequency_cm-1": 62, "speed_km_per_s": 5.6, "lifetime_ps": 13, "percent_of_heat": 4.2}, {"branch": 2, "at": "q = (1/9, 0, 1/5)", "equivalent_wavevectors": 8, "frequency_cm-1": 42, "speed_km_per_s": 4.0, "lifetime_ps": 16, "percent_of_heat": 2.6}, {"branch": 2, "at": "q = (0, 0, 1/5)", "equivalent_wavevectors": 2, "frequency_cm-1": 22, "speed_km_per_s": 3.0, "lifetime_ps": 100, "percent_of_heat": 2.6}, {"branch": 1, "at": "q = (0, 0, 1/5)", "equivalent_wavevectors": 2, "frequency_cm-1": 22, "speed_km_per_s": 3.0, "lifetime_ps": 100, "percent_of_heat": 2.6}, {"branch": 3, "at": "q = (0, 0, 1/5)", "equivalent_wavevectors": 2, "frequency_cm-1": 44, "speed_km_per_s": 6.1, "lifetime_ps": 25, "percent_of_heat": 2.6}], "heat_capacity_weighted_anharmonic_linewidth_percent_of_frequency": 2.5, "cubic_forces_at_classical_thermal_displacements_percent_of_harmonic": 15, "four_phonon_percent_of_heat_carrying_phonons_scattering": 8, "tunnelling_percent_of_conductivity": 8}, "ground_state": {"method": "r²SCAN+U", "program": "dft", "energy_above_hull_meV_per_atom": 28, "magnetic_order": "antiferromagnetic"}, "notes_on_the_results": {"notes": ["The conductivity would be 8% higher without four-phonon scattering, and unchanged in the relaxation-time approximation.", "Our own correction for the longest sound waves, which phono3py's mesh samples poorly, gives 15% of the conductivity.", "The grains' walls are taken to scatter every phonon. The conductivity in grains includes 0.50 W/(m K) of tunnelling, which was calculated again with the walls' scattering added to the modes' widths. The values by axis within one grain include tunnelling.", "Tunnelling isn't calculated again for the mean values without four-phonon scattering and with one isotope of each element, but is held at 0.50 W/(m K).", "By the fitted force constants, the lowest optical mode at Γ is 65 cm⁻¹, moving the atoms mostly perpendicular to c, with 58% of its kinetic energy on Ta and 36% on W; and the lowest mode of the waves that double the cell, at Z, is 47 cm⁻¹, moving the atoms mostly perpendicular to c, with 45% of its kinetic energy on Ta, 35% on W, 10% on O and 10% on Mn. A mode can be low because its atoms are heavy, so these shares needn't show which atom is held most loosely.", "A separate calculation of its harmonic spectrum, by frozen waves, found no imaginary mode at its own wavevectors.", "The remaining notes are on the crystal's structure and ground state.", "The ground state's band edges weren't searched for again with spin–orbit coupling, so its gap with that may be too wide."]}, "run_times": {"this_property": ["Drawing of randomly displaced supercells: 3 s on 4 vCPUs (AMD EPYC).", "r²SCAN+U single point, 44 runs (spin-polarised): from 61 s (144 atoms, 4 k-points) to 7.2 min (180 atoms, 12 k-points) on 16 vCPUs, summing to 1.9 h.", "PBEsol+U single point, 2 runs (36 atoms, 32 k-points, spin-polarised): 25 s each on 4 vCPUs (AMD EPYC).", "PBEsol+U single point (36 atoms, 100 k-points, spin-polarised): 14 s on 16 vCPUs (AMD EPYC).", "PBEsol+U search for the lowest filling of the orbitals (36 atoms, 9 k-points, spin-polarised, light settings): 90 s on 4 vCPUs (AMD EPYC).", "PBEsol+U relaxation (36 atoms, 32 k-points, spin-polarised, 5 steps): 19 s on 16 vCPUs (AMD EPYC).", "PBEsol+U single point with band energies, 4 runs (36 atoms, 100 k-points, spin-polarised): from 31 s (bands at 15 k-points) to 48 s (bands at 41 k-points) on 16 vCPUs (AMD EPYC), summing to 2.5 min.", "PBEsol+U DFPT permittivity and Born charges with their ground state (36 atoms, 32 k-points, further k-points of its own for the field's response, spin-polarised): 56 s on 16 vCPUs (AMD EPYC).", "phono3py and FourPhonon, phonon Boltzmann transport with three-phonon scattering and randomly sampled four-phonon processes, after a fit of force constants to given forces (18 atoms, 405 three-phonon q-points): 2.9 min on 16 vCPUs (AMD EPYC).", "Together these used 32 vCPU-hours."]}}